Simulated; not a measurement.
{"formula": "NbRhCuGa", "space_group": "F-43m", "property": "orbital make-up of the electronic states", "method": {"name": "r²SCAN, with Löwdin's projections of the states", "program": "our DFT code", "known_error": "In our tests on 61 crystals, our DFT code and VASP agreed within 0.05 eV on a centre and 1 point on a share nine times in ten, but another choice of orbitals often changes a share by 10 to 60% of itself, and typically moves a centre by 0.1 eV, or by 0.3 for an early metal's d and 0.7 for a metal's p."}, "notes": ["Our DFT code projects the states on free atoms' orbitals, made orthogonal by Löwdin's method, and our own script averages over energy, so counts and shares are approximate.", "A shell's centre is the mean energy of the middle 80% of its filled states, over all its element's atoms, and its marks are the means around their 10% and 90% points. Its count includes its share of the bonds, so a formally empty shell has one too.", "Energies are from the valence-band top, and states are counted down to −12 eV, or −17 for Nb 4d, Ga 4s and Ga 4p. A shell may have gaps between its marks, so its centre is a mean and needn't be a level. Weight in a distant band can pull a mark far out, and the centre too.", "The shares of the highest filled and the lowest empty state are means over any states that are degenerate with them. Those within 0.3 eV can differ, since a flatter band nearby can outweigh that state.", "The rest of the states lies in shells that aren't named, such as most elements' outer s, or in no orbital, as between the atoms. Most metals' empty p shells aren't projected on, so their neighbours' counts and shares take in part of that weight.", "The remaining notes are on the crystal's structure and ground state.", "In an intermetallic compound, boride, carbide or silicide of a transition metal, the gap in r²SCAN can be too wide as well as too narrow."], "structure": {"cell": {"a": 6.133}, "sites": [["Nb", "4a", 0, 0, 0], ["Rh", "4c", 0.25, 0.25, 0.25], ["Cu", "4d", 0.75, 0.75, 0.75], ["Ga", "4b", 0.5, 0.5, 0.5]], "relaxed_in": "r²SCAN", "starting_structure": "a calculated one from the Open Quantum Materials Database"}, "values": {"filled_shells": {"Nb 4d": {"electrons_per_atom": 4.3, "centre_eV": -2.69, "lower_mark_eV": -5.7, "upper_mark_eV": -0.3}, "Rh 4d": {"electrons_per_atom": 8.2, "centre_eV": -3.09, "lower_mark_eV": -4.9, "upper_mark_eV": -1.3}, "Cu 3d": {"electrons_per_atom": 9.7, "centre_eV": -3.18, "lower_mark_eV": -4.2, "upper_mark_eV": -1.7}, "Ga 4s": {"electrons_per_atom": 1.1, "centre_eV": -7.46, "lower_mark_eV": -8.9, "upper_mark_eV": -2.7}, "Ga 4p": {"electrons_per_atom": 2.5, "centre_eV": -3.45, "lower_mark_eV": -5.9, "upper_mark_eV": -0.5}}, "shares_within_0.3_eV_of_the_valence_band_top_percent": {"Nb 4d": 50, "Cu 3d": 17, "Rh 4d": 17, "Ga 4p": 12, "the rest": 3}, "shares_within_0.3_eV_of_the_conduction_band_bottom_percent": {"Rh 4d": 48, "Nb 4d": 31, "Ga 4p": 10, "Ga 4s": 1, "the rest": 10}, "shares_of_the_highest_filled_state_percent": {"Nb 4d": 66, "Cu 3d": 22, "Ga 4p": 9, "Rh 4d": 1, "the rest": 2}, "shares_of_the_lowest_empty_state_percent": {"Rh 4d": 61, "Nb 4d": 24, "Ga 4p": 4, "the rest": 11}}, "ground_state": {"method": "r²SCAN", "program": "our DFT code", "energy_above_hull_meV_per_atom": 96, "magnetic_order": "none"}, "run_times": {"this_property": ["Our DFT code, r²SCAN single point with density of states (4 atoms, 8×8×8 k-mesh, 16×16×16 k-mesh for the density of states): 10 s on 4 vCPUs (AMD EPYC)."]}}